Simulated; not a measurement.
{"formula": "Y5Rh2O12", "space_group": "C2/m", "property": "surface energy and work function", "of": {"face": "(0 0 1)", "terminations": ["Y, with 2 O at 0.45 Å beneath it as cut", "YO2, with 2 O at 0.67 Å beneath it as cut"]}, "method": {"name": "r²SCAN on a slab", "program": "dft", "known_error": "In our r²SCAN tests on four faces of Fe and Ni, work functions were 0.25 to 1.0 eV too low, and Fe's mean surface energy matched measurement; other magnets' are untested."}, "notes": ["The slab was started in the crystal's magnetic order, and no other was tried at the face.", "The surface stress is rough: in our test on one face of a metal, it went from 0.8 to 1.9 N/m with the mesh and the thickness.", "The moments are sizes, for each element's outermost atoms, however deep those lie. Each is within a sphere whose radius is about 0.4 of its atom's shortest bond, so a change in that bond at the face changes the value by that alone.", "The cut breaks 16.7 Y–O (2.30 to 2.37 Å) bonds per nm², for the two new faces together.", "The slab's two sides differ, so its energy and stress are their means, and any pair of numbers is in the order of the terminations.", "The slab is bare and stoichiometric. A learned potential (PET-OMat) chose its cut and starting positions, from which r²SCAN relaxed it, with its middle held. A reconstruction may have been missed, and no other thickness was tried.", "The remaining notes are on the crystal's structure and ground state.", "Without a U, r²SCAN can turn an insulating oxide or halide with moments into a metal.", "r²SCAN can give a metal moments that are too large, or that the real one lacks, and can choose the wrong order."], "caution": "The crystal's structure or ground state is in some doubt; see the notes after the results.", "structure": {"cell": {"a": 12.276, "b": 5.868, "c": 7.223, "beta": 107.23}, "sites": [["Y", "2a", 0, 0, 0], ["Y", "4i", 0.3027, 0, 0.1399], ["Y", "4i", 0.309, 0, 0.6703], ["Rh", "4h", 0, 0.2463, 0.5], ["O", "4i", 0.0002, 0, 0.681], ["O", "4i", 0.4997, 0, 0.312], ["O", "8j", 0.1524, 0.2492, 0.0741], ["O", "8j", 0.1648, 0.2638, 0.5832]], "relaxed_in": "r²SCAN", "starting_structure": "a calculated one from the Alexandria database", "slab": {"atoms": 38, "thickness_A": 13.8, "surface_cell": {"a": 5.87, "b": 6.8, "gamma": 115.5}}}, "values": {"mean_surface_energy_J_per_m2": 1.36, "work_function_eV": [2.24, 5.0], "mean_tensile_surface_stress_averaged_over_directions_N_per_m": -0.3, "outer_atoms_move_out_from_slab_middle_A": [{"Y": -0.19}, {"Y": -0.31, "O": -0.01}], "moment_within_spheres_of_topmost_atoms_μB": [{"Rh": 0.61}, {"Rh": 0.75}], "their_moment_within_spheres_in_the_crystal_μB": [{"Rh": 0.7}, {"Rh": 0.7}]}, "ground_state": {"method": "r²SCAN", "program": "dft", "energy_above_hull_meV_per_atom": 0, "magnetic_order": "ferromagnetic", "kind_of_order_is_decided_in_this_method": false}, "notes_on_the_results": {"notes": ["The remaining notes are on the crystal's structure and ground state.", "The magnetic order is undecided, since the lowest states are too close to rank with confidence.", "The ground state leaves out spin–orbit coupling, which is strong on Rh, and can change or remove the moments, and with them the order and any gap."]}, "run_times": {"this_property": ["The learned potential PET-OMat, first guess at the structure, which DFT may not use (19 atoms): 9 s on 4 vCPUs (AMD EPYC).", "The learned potential PET-OMat, screening and relaxations of candidate slabs, 3 runs (at most 96 atoms): from 2.0 min (1 face) to 7.2 min (14 faces) on 16 vCPUs (AMD EPYC), summing to 16 min.", "r²SCAN relaxation in a fixed cell, 4 runs (spin-polarised, cell with vacuum): from 63 s (38 atoms, 35 k-points, 5 steps) to 5.8 min (76 atoms, 24 k-points, 6 steps) on 16 vCPUs (Intel Xeon), summing to 12 min.", "r²SCAN single point, 6 runs (spin-polarised): from 38 s (19 atoms, 10×10×10 k-mesh) to 5.4 min (38 atoms, 100 k-points, cell with vacuum) on 16 vCPUs, summing to 18 min.", "Together these used 12 vCPU-hours.", "These runs were for 3 cuts of its faces together."]}}